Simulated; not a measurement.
{"series": "On YF₃(010), one Y atom takes one CH₃ after another", "what_changes": "their number", "about": "These values are gathered from the members' own records, and the series may have further members that aren't given here. A pair of members is compared in the methods that have both. The methods disagree on it if two put it in opposite orders, each by more than any stated margin, and it's otherwise too close to tell if one is within that margin. Signs are counted likewise. A percentage is null where the mean size is within the margin. Agreement between methods doesn't show that they're right.", "quantities": [{"quantity": "the energy to take up the last ligand from its acid, in eV", "methods_and_checks": ["A model of a step in thermal atomic layer etching. Materials and reagents are varied systematically, so this pair needn't be a known or workable etch. Each value is the energy of its equation's right side less the left, so a large positive one is a very unfavourable step. What isn't in square brackets is a gas. Each gas is the one written molecule, though some would condense or form dimers, as those of Al and Ga do strongly. Plane-wave PAW DFT, with no zero-point terms. Learned potentials proposed the structures, r²SCAN+rVV10 converged them, and any other method is a single point on those. RPBE has no dispersion term, so can put a state that dispersion binds, as it does a large adsorbed molecule, far too high. This sort missed our check against the temperatures at which chlorosilanes and TiCl₄ begin to etch fluoride powders, which tests only an order. Over 17 cases, the energy of an atom's whole removal from one flat face in r²SCAN+rVV10 put 28 of 38 like pairs (74%) in the measured order, where the mark was 75% and chance gives 50%. Those cases rest on seven slabs, and no other ligand or sort of surface was tested. With two or more ligands on the atom, one search alone can miss a far lower form. "], "members": [{"member": "1", "note": "[surface] + CH₄ → [Y with 1 CH₃] + HF.", "r²SCAN+rVV10": 2.97, "HSE06-D3(BJ)": 2.8, "rev-vdW-DF2": 2.87, "RPBE": 2.96, "ωB97M-V": 2.91}, {"member": "2", "note": "[Y with 1 CH₃] + CH₄ → [Y with 2 CH₃] + HF. With 2 CH₃, a form with a ligand on a neighbouring atom may lie lower.", "r²SCAN+rVV10": 3.02, "HSE06-D3(BJ)": 2.86, "rev-vdW-DF2": 2.93, "RPBE": 3.05, "ωB97M-V": 2.95}, {"member": "3", "note": "[Y with 2 CH₃] + CH₄ → [Y with 3 CH₃] + HF. With 2 CH₃, a form with a ligand on a neighbouring atom may lie lower. With 3 CH₃, a form with a ligand on a neighbouring atom may lie lower.", "r²SCAN+rVV10": 3.83, "HSE06-D3(BJ)": 3.65, "rev-vdW-DF2": 3.78, "RPBE": 4.2, "ωB97M-V": 3.82}], "agreement": {"margin": 0.03, "all methods but RPBE": {"on_each_member's_sign": {"agree": 3, "disagree": 0}, "on_each_pair's_order": {"agree": 3, "disagree": 0}}, "all methods": {"on_each_member's_sign": {"agree": 3, "disagree": 0}, "on_each_pair's_order": {"agree": 3, "disagree": 0}}, "HSE06-D3(BJ) against r²SCAN+rVV10": {"on_each_member's_sign": {"agree": 3, "disagree": 0}, "on_each_pair's_order": {"agree": 3, "disagree": 0}, "mean_difference": -0.17, "mean_absolute_difference_as_percent_of_the_mean_size": 5.2, "mean_absolute_difference_in_changes_between_members_as_percent_of_their_mean_size": 2.3}, "rev-vdW-DF2 against r²SCAN+rVV10": {"on_each_member's_sign": {"agree": 3, "disagree": 0}, "on_each_pair's_order": {"agree": 3, "disagree": 0}, "mean_difference": -0.08, "mean_absolute_difference_as_percent_of_the_mean_size": 2.4, "mean_absolute_difference_in_changes_between_members_as_percent_of_their_mean_size": 5.8}, "ωB97M-V against r²SCAN+rVV10": {"on_each_member's_sign": {"agree": 3, "disagree": 0}, "on_each_pair's_order": {"agree": 3, "disagree": 0}, "mean_difference": -0.0467, "mean_absolute_difference_as_percent_of_the_mean_size": 1.4, "mean_absolute_difference_in_changes_between_members_as_percent_of_their_mean_size": 7.0}, "RPBE against r²SCAN+rVV10": {"on_each_member's_sign": {"agree": 3, "disagree": 0}, "on_each_pair's_order": {"agree": 3, "disagree": 0}, "mean_difference": 0.13, "mean_absolute_difference_as_percent_of_the_mean_size": 4.2, "mean_absolute_difference_in_changes_between_members_as_percent_of_their_mean_size": 44.2}}}, {"quantity": "the energy for the atom to leave with its ligands, in eV", "methods_and_checks": ["A model of a step in thermal atomic layer etching. Materials and reagents are varied systematically, so this pair needn't be a known or workable etch. Each value is the energy of its equation's right side less the left, so a large positive one is a very unfavourable step. What isn't in square brackets is a gas. Each gas is the one written molecule, though some would condense or form dimers, as those of Al and Ga do strongly. Plane-wave PAW DFT, with no zero-point terms. Learned potentials proposed the structures, r²SCAN+rVV10 converged them, and any other method is a single point on those. RPBE has no dispersion term, so can put a state that dispersion binds, as it does a large adsorbed molecule, far too high. This sort missed our check against the temperatures at which chlorosilanes and TiCl₄ begin to etch fluoride powders, which tests only an order. Over 17 cases, the energy of an atom's whole removal from one flat face in r²SCAN+rVV10 put 28 of 38 like pairs (74%) in the measured order, where the mark was 75% and chance gives 50%. Those cases rest on seven slabs, and no other ligand or sort of surface was tested. With two or more ligands on the atom, one search alone can miss a far lower form. "], "members": [{"member": "1", "note": "[Y with 1 CH₃] → [vacancy] + YF₂(CH₃).", "r²SCAN+rVV10": 6.33, "HSE06-D3(BJ)": 5.79, "rev-vdW-DF2": 5.4, "RPBE": 3.2, "ωB97M-V": 6.44}, {"member": "2", "note": "[Y with 2 CH₃] → [vacancy] + YF(CH₃)₂. With 2 CH₃, a form with a ligand on a neighbouring atom may lie lower.", "r²SCAN+rVV10": 6.07, "HSE06-D3(BJ)": 5.58, "rev-vdW-DF2": 5.18, "RPBE": 2.84, "ωB97M-V": 6.22}, {"member": "3", "note": "[Y with 3 CH₃] → [vacancy] + Y(CH₃)₃. With 3 CH₃, a form with a ligand on a neighbouring atom may lie lower.", "r²SCAN+rVV10": 5.04, "HSE06-D3(BJ)": 4.62, "rev-vdW-DF2": 4.14, "RPBE": 1.36, "ωB97M-V": 5.17}], "agreement": {"margin": 0.03, "all methods but RPBE": {"on_each_member's_sign": {"agree": 3, "disagree": 0}, "on_each_pair's_order": {"agree": 3, "disagree": 0}}, "all methods": {"on_each_member's_sign": {"agree": 3, "disagree": 0}, "on_each_pair's_order": {"agree": 3, "disagree": 0}}, "HSE06-D3(BJ) against r²SCAN+rVV10": {"on_each_member's_sign": {"agree": 3, "disagree": 0}, "on_each_pair's_order": {"agree": 3, "disagree": 0}, "mean_difference": -0.483, "mean_absolute_difference_as_percent_of_the_mean_size": 8.3, "mean_absolute_difference_in_changes_between_members_as_percent_of_their_mean_size": 9.3}, "rev-vdW-DF2 against r²SCAN+rVV10": {"on_each_member's_sign": {"agree": 3, "disagree": 0}, "on_each_pair's_order": {"agree": 3, "disagree": 0}, "mean_difference": -0.907, "mean_absolute_difference_as_percent_of_the_mean_size": 15.6, "mean_absolute_difference_in_changes_between_members_as_percent_of_their_mean_size": 3.1}, "ωB97M-V against r²SCAN+rVV10": {"on_each_member's_sign": {"agree": 3, "disagree": 0}, "on_each_pair's_order": {"agree": 3, "disagree": 0}, "mean_difference": 0.13, "mean_absolute_difference_as_percent_of_the_mean_size": 2.2, "mean_absolute_difference_in_changes_between_members_as_percent_of_their_mean_size": 3.1}, "RPBE against r²SCAN+rVV10": {"on_each_member's_sign": {"agree": 3, "disagree": 0}, "on_each_pair's_order": {"agree": 3, "disagree": 0}, "mean_difference": -3.35, "mean_absolute_difference_as_percent_of_the_mean_size": 57.6, "mean_absolute_difference_in_changes_between_members_as_percent_of_their_mean_size": 42.6}}}, {"quantity": "the energy of the whole removal from this site, in eV", "methods_and_checks": ["A model of a step in thermal atomic layer etching. Materials and reagents are varied systematically, so this pair needn't be a known or workable etch. Each value is the energy of its equation's right side less the left, so a large positive one is a very unfavourable step. What isn't in square brackets is a gas. Each gas is the one written molecule, though some would condense or form dimers, as those of Al and Ga do strongly. Plane-wave PAW DFT, with no zero-point terms. Learned potentials proposed the structures, r²SCAN+rVV10 converged them, and any other method is a single point on those. RPBE has no dispersion term, so can put a state that dispersion binds, as it does a large adsorbed molecule, far too high. This sort missed our check against the temperatures at which chlorosilanes and TiCl₄ begin to etch fluoride powders, which tests only an order. Over 17 cases, the energy of an atom's whole removal from one flat face in r²SCAN+rVV10 put 28 of 38 like pairs (74%) in the measured order, where the mark was 75% and chance gives 50%. Those cases rest on seven slabs, and no other ligand or sort of surface was tested. With two or more ligands on the atom, one search alone can miss a far lower form. "], "members": [{"member": "1", "note": "[surface] + CH₄ → [vacancy] + YF₂(CH₃) + HF.", "r²SCAN+rVV10": 9.3, "HSE06-D3(BJ)": 8.59, "rev-vdW-DF2": 8.27, "RPBE": 6.16, "ωB97M-V": 9.35}, {"member": "2", "note": "[surface] + 2 CH₄ → [vacancy] + YF(CH₃)₂ + 2 HF.", "r²SCAN+rVV10": 12.06, "HSE06-D3(BJ)": 11.24, "rev-vdW-DF2": 10.97, "RPBE": 8.84, "ωB97M-V": 12.08}, {"member": "3", "note": "[surface] + 3 CH₄ → [vacancy] + Y(CH₃)₃ + 3 HF.", "r²SCAN+rVV10": 14.86, "HSE06-D3(BJ)": 13.94, "rev-vdW-DF2": 13.72, "RPBE": 11.57, "ωB97M-V": 14.85}], "agreement": {"margin": 0.03, "all methods but RPBE": {"on_each_member's_sign": {"agree": 3, "disagree": 0}, "on_each_pair's_order": {"agree": 3, "disagree": 0}}, "all methods": {"on_each_member's_sign": {"agree": 3, "disagree": 0}, "on_each_pair's_order": {"agree": 3, "disagree": 0}}, "HSE06-D3(BJ) against r²SCAN+rVV10": {"on_each_member's_sign": {"agree": 3, "disagree": 0}, "on_each_pair's_order": {"agree": 3, "disagree": 0}, "mean_difference": -0.817, "mean_absolute_difference_as_percent_of_the_mean_size": 6.8, "mean_absolute_difference_in_changes_between_members_as_percent_of_their_mean_size": 3.8}, "rev-vdW-DF2 against r²SCAN+rVV10": {"on_each_member's_sign": {"agree": 3, "disagree": 0}, "on_each_pair's_order": {"agree": 3, "disagree": 0}, "mean_difference": -1.09, "mean_absolute_difference_as_percent_of_the_mean_size": 9.0, "mean_absolute_difference_in_changes_between_members_as_percent_of_their_mean_size": 2.0}, "ωB97M-V against r²SCAN+rVV10": {"on_each_member's_sign": {"agree": 3, "disagree": 0}, "on_each_pair's_order": {"agree": 3, "disagree": 0}, "mean_difference": 0.02, "mean_absolute_difference_as_percent_of_the_mean_size": 0.2, "mean_absolute_difference_in_changes_between_members_as_percent_of_their_mean_size": 1.1}, "RPBE against r²SCAN+rVV10": {"on_each_member's_sign": {"agree": 3, "disagree": 0}, "on_each_pair's_order": {"agree": 3, "disagree": 0}, "mean_difference": -3.22, "mean_absolute_difference_as_percent_of_the_mean_size": 26.6, "mean_absolute_difference_in_changes_between_members_as_percent_of_their_mean_size": 2.7}}}, {"quantity": "the energy of the whole removal from the bulk crystal, in eV", "methods_and_checks": ["A model of a step in thermal atomic layer etching. Materials and reagents are varied systematically, so this pair needn't be a known or workable etch. Each value is the energy of its equation's right side less the left, so a large positive one is a very unfavourable step. What isn't in square brackets is a gas. Each gas is the one written molecule, though some would condense or form dimers, as those of Al and Ga do strongly. Plane-wave PAW DFT, with no zero-point terms. Learned potentials proposed the structures, r²SCAN+rVV10 converged them, and any other method is a single point on those. RPBE has no dispersion term, so can put a state that dispersion binds, as it does a large adsorbed molecule, far too high. This sort missed our check against the temperatures at which chlorosilanes and TiCl₄ begin to etch fluoride powders, which tests only an order. Over 17 cases, the energy of an atom's whole removal from one flat face in r²SCAN+rVV10 put 28 of 38 like pairs (74%) in the measured order, where the mark was 75% and chance gives 50%. Those cases rest on seven slabs, and no other ligand or sort of surface was tested. With two or more ligands on the atom, one search alone can miss a far lower form. "], "members": [{"member": "1", "note": "[Y's share of the crystal] + CH₄ → YF₂(CH₃) + HF.", "r²SCAN+rVV10": 7.55, "HSE06-D3(BJ)": 7.12, "rev-vdW-DF2": 6.79, "RPBE": 5.27, "ωB97M-V": 7.51}, {"member": "2", "note": "[Y's share of the crystal] + 2 CH₄ → YF(CH₃)₂ + 2 HF.", "r²SCAN+rVV10": 10.31, "HSE06-D3(BJ)": 9.77, "rev-vdW-DF2": 9.49, "RPBE": 7.95, "ωB97M-V": 10.24}, {"member": "3", "note": "[Y's share of the crystal] + 3 CH₄ → Y(CH₃)₃ + 3 HF.", "r²SCAN+rVV10": 13.11, "HSE06-D3(BJ)": 12.46, "rev-vdW-DF2": 12.24, "RPBE": 10.68, "ωB97M-V": 13.02}], "agreement": {"margin": 0.03, "all methods but RPBE": {"on_each_member's_sign": {"agree": 3, "disagree": 0}, "on_each_pair's_order": {"agree": 3, "disagree": 0}}, "all methods": {"on_each_member's_sign": {"agree": 3, "disagree": 0}, "on_each_pair's_order": {"agree": 3, "disagree": 0}}, "HSE06-D3(BJ) against r²SCAN+rVV10": {"on_each_member's_sign": {"agree": 3, "disagree": 0}, "on_each_pair's_order": {"agree": 3, "disagree": 0}, "mean_difference": -0.54, "mean_absolute_difference_as_percent_of_the_mean_size": 5.2, "mean_absolute_difference_in_changes_between_members_as_percent_of_their_mean_size": 4.0}, "rev-vdW-DF2 against r²SCAN+rVV10": {"on_each_member's_sign": {"agree": 3, "disagree": 0}, "on_each_pair's_order": {"agree": 3, "disagree": 0}, "mean_difference": -0.817, "mean_absolute_difference_as_percent_of_the_mean_size": 7.9, "mean_absolute_difference_in_changes_between_members_as_percent_of_their_mean_size": 2.0}, "ωB97M-V against r²SCAN+rVV10": {"on_each_member's_sign": {"agree": 3, "disagree": 0}, "on_each_pair's_order": {"agree": 3, "disagree": 0}, "mean_difference": -0.0667, "mean_absolute_difference_as_percent_of_the_mean_size": 0.6, "mean_absolute_difference_in_changes_between_members_as_percent_of_their_mean_size": 0.9}, "RPBE against r²SCAN+rVV10": {"on_each_member's_sign": {"agree": 3, "disagree": 0}, "on_each_pair's_order": {"agree": 3, "disagree": 0}, "mean_difference": -2.36, "mean_absolute_difference_as_percent_of_the_mean_size": 22.8, "mean_absolute_difference_in_changes_between_members_as_percent_of_their_mean_size": 2.7}}}, {"quantity": "the energy to take up the last ligand from another reagent, in eV", "methods_and_checks": ["A model of a step in thermal atomic layer etching. Materials and reagents are varied systematically, so this pair needn't be a known or workable etch. Each value is the energy of its equation's right side less the left, so a large positive one is a very unfavourable step. What isn't in square brackets is a gas. Each gas is the one written molecule, though some would condense or form dimers, as those of Al and Ga do strongly. Plane-wave PAW DFT, with no zero-point terms. Learned potentials proposed the structures, r²SCAN+rVV10 converged them, and any other method is a single point on those. RPBE has no dispersion term, so can put a state that dispersion binds, as it does a large adsorbed molecule, far too high. This sort missed our check against the temperatures at which chlorosilanes and TiCl₄ begin to etch fluoride powders, which tests only an order. Over 17 cases, the energy of an atom's whole removal from one flat face in r²SCAN+rVV10 put 28 of 38 like pairs (74%) in the measured order, where the mark was 75% and chance gives 50%. Those cases rest on seven slabs, and no other ligand or sort of surface was tested. With two or more ligands on the atom, one search alone can miss a far lower form. "], "members": [{"member": "1", "note": "[surface] + Al(CH₃)₃ → [Y with 1 CH₃] + AlF(CH₃)₂.", "r²SCAN+rVV10": 0.8, "HSE06-D3(BJ)": 0.77, "rev-vdW-DF2": 0.77, "RPBE": 0.9, "ωB97M-V": 0.8}, {"member": "2", "note": "[Y with 1 CH₃] + Al(CH₃)₃ → [Y with 2 CH₃] + AlF(CH₃)₂. With 2 CH₃, a form with a ligand on a neighbouring atom may lie lower.", "r²SCAN+rVV10": 0.85, "HSE06-D3(BJ)": 0.82, "rev-vdW-DF2": 0.82, "RPBE": 0.98, "ωB97M-V": 0.84}, {"member": "3", "note": "[Y with 2 CH₃] + Al(CH₃)₃ → [Y with 3 CH₃] + AlF(CH₃)₂. With 2 CH₃, a form with a ligand on a neighbouring atom may lie lower. With 3 CH₃, a form with a ligand on a neighbouring atom may lie lower.", "r²SCAN+rVV10": 1.66, "HSE06-D3(BJ)": 1.61, "rev-vdW-DF2": 1.68, "RPBE": 2.14, "ωB97M-V": 1.7}], "agreement": {"margin": 0.03, "all methods but RPBE": {"on_each_member's_sign": {"agree": 3, "disagree": 0}, "on_each_pair's_order": {"agree": 3, "disagree": 0}}, "all methods": {"on_each_member's_sign": {"agree": 3, "disagree": 0}, "on_each_pair's_order": {"agree": 3, "disagree": 0}}, "HSE06-D3(BJ) against r²SCAN+rVV10": {"on_each_member's_sign": {"agree": 3, "disagree": 0}, "on_each_pair's_order": {"agree": 3, "disagree": 0}, "mean_difference": -0.0367, "mean_absolute_difference_as_percent_of_the_mean_size": 3.3, "mean_absolute_difference_in_changes_between_members_as_percent_of_their_mean_size": 2.3}, "rev-vdW-DF2 against r²SCAN+rVV10": {"on_each_member's_sign": {"agree": 3, "disagree": 0}, "on_each_pair's_order": {"agree": 3, "disagree": 0}, "mean_difference": -0.0133, "mean_absolute_difference_as_percent_of_the_mean_size": 2.4, "mean_absolute_difference_in_changes_between_members_as_percent_of_their_mean_size": 5.8}, "ωB97M-V against r²SCAN+rVV10": {"on_each_member's_sign": {"agree": 3, "disagree": 0}, "on_each_pair's_order": {"agree": 3, "disagree": 0}, "mean_difference": 0.01, "mean_absolute_difference_as_percent_of_the_mean_size": 1.5, "mean_absolute_difference_in_changes_between_members_as_percent_of_their_mean_size": 5.8}, "RPBE against r²SCAN+rVV10": {"on_each_member's_sign": {"agree": 3, "disagree": 0}, "on_each_pair's_order": {"agree": 3, "disagree": 0}, "mean_difference": 0.237, "mean_absolute_difference_as_percent_of_the_mean_size": 21.5, "mean_absolute_difference_in_changes_between_members_as_percent_of_their_mean_size": 44.2}}}, {"quantity": "the energy of the whole removal from this site by that reagent, in eV", "methods_and_checks": ["A model of a step in thermal atomic layer etching. Materials and reagents are varied systematically, so this pair needn't be a known or workable etch. Each value is the energy of its equation's right side less the left, so a large positive one is a very unfavourable step. What isn't in square brackets is a gas. Each gas is the one written molecule, though some would condense or form dimers, as those of Al and Ga do strongly. Plane-wave PAW DFT, with no zero-point terms. Learned potentials proposed the structures, r²SCAN+rVV10 converged them, and any other method is a single point on those. RPBE has no dispersion term, so can put a state that dispersion binds, as it does a large adsorbed molecule, far too high. This sort missed our check against the temperatures at which chlorosilanes and TiCl₄ begin to etch fluoride powders, which tests only an order. Over 17 cases, the energy of an atom's whole removal from one flat face in r²SCAN+rVV10 put 28 of 38 like pairs (74%) in the measured order, where the mark was 75% and chance gives 50%. Those cases rest on seven slabs, and no other ligand or sort of surface was tested. With two or more ligands on the atom, one search alone can miss a far lower form. "], "members": [{"member": "1", "note": "[surface] + Al(CH₃)₃ → [vacancy] + YF₂(CH₃) + AlF(CH₃)₂.", "r²SCAN+rVV10": 7.13, "HSE06-D3(BJ)": 6.55, "rev-vdW-DF2": 6.17, "RPBE": 4.1, "ωB97M-V": 7.24}, {"member": "2", "note": "[surface] + 2 Al(CH₃)₃ → [vacancy] + YF(CH₃)₂ + 2 AlF(CH₃)₂.", "r²SCAN+rVV10": 7.72, "HSE06-D3(BJ)": 7.17, "rev-vdW-DF2": 6.77, "RPBE": 4.72, "ωB97M-V": 7.85}, {"member": "3", "note": "[surface] + 3 Al(CH₃)₃ → [vacancy] + Y(CH₃)₃ + 3 AlF(CH₃)₂.", "r²SCAN+rVV10": 8.35, "HSE06-D3(BJ)": 7.82, "rev-vdW-DF2": 7.41, "RPBE": 5.39, "ωB97M-V": 8.51}], "agreement": {"margin": 0.03, "all methods but RPBE": {"on_each_member's_sign": {"agree": 3, "disagree": 0}, "on_each_pair's_order": {"agree": 3, "disagree": 0}}, "all methods": {"on_each_member's_sign": {"agree": 3, "disagree": 0}, "on_each_pair's_order": {"agree": 3, "disagree": 0}}, "HSE06-D3(BJ) against r²SCAN+rVV10": {"on_each_member's_sign": {"agree": 3, "disagree": 0}, "on_each_pair's_order": {"agree": 3, "disagree": 0}, "mean_difference": -0.553, "mean_absolute_difference_as_percent_of_the_mean_size": 7.2, "mean_absolute_difference_in_changes_between_members_as_percent_of_their_mean_size": 4.1}, "rev-vdW-DF2 against r²SCAN+rVV10": {"on_each_member's_sign": {"agree": 3, "disagree": 0}, "on_each_pair's_order": {"agree": 3, "disagree": 0}, "mean_difference": -0.95, "mean_absolute_difference_as_percent_of_the_mean_size": 12.3, "mean_absolute_difference_in_changes_between_members_as_percent_of_their_mean_size": 1.6}, "ωB97M-V against r²SCAN+rVV10": {"on_each_member's_sign": {"agree": 3, "disagree": 0}, "on_each_pair's_order": {"agree": 3, "disagree": 0}, "mean_difference": 0.133, "mean_absolute_difference_as_percent_of_the_mean_size": 1.7, "mean_absolute_difference_in_changes_between_members_as_percent_of_their_mean_size": 4.1}, "RPBE against r²SCAN+rVV10": {"on_each_member's_sign": {"agree": 3, "disagree": 0}, "on_each_pair's_order": {"agree": 3, "disagree": 0}, "mean_difference": -3.0, "mean_absolute_difference_as_percent_of_the_mean_size": 38.8, "mean_absolute_difference_in_changes_between_members_as_percent_of_their_mean_size": 5.7}}}]}